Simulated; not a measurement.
{"formula": "YAl3", "space_group": "P6_3/mmc", "property": "relaxed structure and ground state", "method": {"name": "vdW-DF-cx", "program": "VASP 6.6.1", "in_general": "The crystal is relaxed with density functional theory in VASP, a plane-wave PAW code, using vdW-DF-cx, a nonlocal van der Waals functional, with spin. DFT starts from a learned potential's guess (PET-MAD or PET-OMat) where that lies near the starting structure, and from the starting structure too where the guess goes far. A few collinear magnetic orders are tried wherever a moment survives, and the relaxation keeps the starting symmetry unless such an order lowers it. All this is at 0 K, for perfectly ordered crystals, without zero-point energy, spin–orbit coupling or a Hubbard U. VASP gives the energies, forces and stresses, and our own optimiser moves the atoms and the cell, with the stress corrected for the finite cutoff."}, "structure": {"cell": {"a": 6.274, "c": 4.56}, "sites": [["Y", "2c", "1/3", "2/3", 0.25], ["Al", "6h", 0.8526, 0.7052, 0.25]], "relaxed_in": "vdW-DF-cx", "starting_structure": "a calculated one from the Materials Project", "before_relaxation": {"space_group": "P6_3/mmc", "cell": {"a": 6.266, "c": 4.595}, "sites": [["Y", "2c", "1/3", "2/3", 0.25], ["Al", "6h", 0.8548, 0.7096, 0.25]]}}, "values": {"volume_Å3_per_atom": 19.43, "density_g_per_cm3": 3.63, "formation_energy_eV_per_atom": -0.462, "band_gap_eV": 0.0, "magnetic_order": "none"}, "notes_on_the_results": {"notes": ["Relaxed YAl₃: space group P6_3/mmc, 8 atoms in the primitive cell, 19.43 Å³ per atom, 3.63 g/cm³", "Neighbours: Y has 12 Al (6 at 3.05 and 6 at 3.14 Å) [anticuboctahedron]. Al has 6 Al (2 at 2.78 and 4 at 2.79 Å) and 4 Y (2 at 3.05 and 2 at 3.14 Å).", "Formation energy: −0.462 eV per atom, from hcp Y (space group P6_3/mmc) and fcc Al (space group Fm-3m).", "Magnetism: no moments survive from a start with parallel spins.", "Band gap (vdW-DF-cx): none, so it is a metal. The density of states at the Fermi level, averaged over about 0.1 eV, is 0.34 per eV per atom."]}, "run_times": {"this_calculation": ["VASP, vdW-DF-cx single point, 2 runs (8 atoms): 48 s (36 k-points, spin-polarised, light settings) and 93 s (441 k-points) on 16 vCPUs (AMD EPYC).", "The learned potential PET-OMat, finite-difference Hessian to precondition DFT's relaxation, 2 runs (8 atoms): 8 to 10 s each on 4 vCPUs (AMD EPYC).", "VASP, vdW-DF-cx relaxation, 2 runs (8 atoms, 4 steps): 2.5 min (175 k-points) and 5.0 min (441 k-points) on 16 vCPUs (AMD EPYC).", "VASP, vdW-DF-cx single point with band energies (8 atoms, 441 k-points, bands at 96 k-points): 1.9 min on 16 vCPUs (AMD EPYC).", "Together these used 3.2 vCPU-hours."]}}